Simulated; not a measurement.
{"series": "Metals at charge +4 in amorphous HfO₂", "what_changes": "the metal", "about": "These values are gathered from the members' own records, and the series may have further members that aren't given here. A pair of members is compared in the methods that have both. The methods disagree on it if two put it in opposite orders, each by more than any stated margin, and it's otherwise too close to tell if one is within that margin. Signs are counted likewise. A percentage is null where the mean size is within the margin. Agreement between methods doesn't show that they're right.", "quantities": [{"quantity": "the barrier to moving 10 Å from the lowest site, in eV", "methods_and_checks": ["Plane-wave PAW DFT, at Γ, as means over one to four periodic amorphous cells. The cells were quenched by a learned potential, or built by bond switching with an assumed chemistry and annealed by one, and then relaxed by DFT. r²SCAN found the structures. The other methods are single points at its lowest sites and its one or two highest tops, and may themselves prefer others. DD-PBE0 is PBE0 with 1/ε∞ of exact exchange. The guest is one added atom, and a charge is the whole cell's. The barriers missed their check, as singly charged ions' barriers in SiO₂ and As₂Se₃ were about a quarter too low, and most other films and charges are unchecked. Cells scatter by about 20%, and barriers over 2.8 eV are usually too high, as lower chains are missed."], "members": [{"member": "Ti", "note": "r²SCAN's cells give 3.96, 4.37, 5.37 and 4.25. Some have doubts on their state or path.", "r²SCAN": 4.49, "r²SCAN+rVV10": 4.5, "PBEsol": 4.23, "HSE06": 4.61, "DD-PBE0": 4.6}, {"member": "Zr", "note": "r²SCAN's cells give 5.27, 7.34, 5.20 and 4.92. Some have doubts on their state or path.", "r²SCAN": 5.68, "r²SCAN+rVV10": 5.68, "PBEsol": 5.21, "HSE06": 5.68, "DD-PBE0": 5.69}, {"member": "Hf", "note": "r²SCAN's cells give 7.15, 5.51, 5.97 and 4.03. Some have doubts on their state or path.", "r²SCAN": 5.66, "r²SCAN+rVV10": 5.68, "PBEsol": 5.16, "HSE06": 5.71, "DD-PBE0": 5.73}], "agreement": {"margin": 0.15, "all methods": {"on_each_member's_sign": {"agree": 3, "disagree": 0}, "on_each_pair's_order": {"agree": 2, "disagree": 0, "too_close_to_tell": 1}}, "r²SCAN+rVV10 against r²SCAN": {"on_each_member's_sign": {"agree": 3, "disagree": 0}, "on_each_pair's_order": {"agree": 2, "disagree": 0, "too_close_to_tell": 1}, "mean_difference": 0.01, "mean_absolute_difference_as_percent_of_the_mean_size": 0.2, "mean_absolute_difference_in_changes_between_members_as_percent_of_their_mean_size": 1.7}, "PBEsol against r²SCAN": {"on_each_member's_sign": {"agree": 3, "disagree": 0}, "on_each_pair's_order": {"agree": 2, "disagree": 0, "too_close_to_tell": 1}, "mean_difference": -0.41, "mean_absolute_difference_as_percent_of_the_mean_size": 7.8, "mean_absolute_difference_in_changes_between_members_as_percent_of_their_mean_size": 20.2}, "HSE06 against r²SCAN": {"on_each_member's_sign": {"agree": 3, "disagree": 0}, "on_each_pair's_order": {"agree": 2, "disagree": 0, "too_close_to_tell": 1}, "mean_difference": 0.0567, "mean_absolute_difference_as_percent_of_the_mean_size": 1.1, "mean_absolute_difference_in_changes_between_members_as_percent_of_their_mean_size": 10.1}, "DD-PBE0 against r²SCAN": {"on_each_member's_sign": {"agree": 3, "disagree": 0}, "on_each_pair's_order": {"agree": 2, "disagree": 0, "too_close_to_tell": 1}, "mean_difference": 0.0633, "mean_absolute_difference_as_percent_of_the_mean_size": 1.2, "mean_absolute_difference_in_changes_between_members_as_percent_of_their_mean_size": 8.4}}}]}